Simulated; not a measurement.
{"formula": "Rb3PtO2", "space_group": "Pnnm", "property": "effective masses", "method": {"name": "r²SCAN+rVV10 without spin–orbit coupling or phonons, as the bare bands' conductivity masses, averaged over each edge's carriers at 300 K", "program": "The DFT code and BoltzTraP2 26.3.1"}, "notes": ["A carrier's mass is the harmonic mean over directions.", "The distance to the next band is the least at one k-point, among the states within 0.1 eV of the edge.", "The masses are averaged over magnetic domains.", "Spin–orbit coupling on its heavy atoms can change the masses markedly.", "The moments are held in their order, which a real crystal may have lost at 300 K. Another order, even of nearly the same energy, can halve or double a heavy mass.", "Values are capped at 50 mₑ. A heavier mass is only rough, and the interpolation's noise can make it far too light.", "The remaining notes are on the crystal's structure and ground state.", "Without a U, the gap in r²SCAN+rVV10 of a compound with moments on an open d shell can be several times too narrow.", "The magnetic orders were compared without spin–orbit coupling, which is strong on Pt, and can change which is lowest.", "r²SCAN+rVV10 can choose the wrong magnetic order, or give one to a crystal that really has none."], "caution": "Some of these results are doubtful; see the notes after them.", "structure": {"cell": {"a": 5.991, "b": 10.77, "c": 4.542}, "sites": [["Rb", "2a", 0, 0, 0], ["Rb", "4g", 0.3948, 0.234, 0], ["Pt", "2c", 0, 0.5, 0], ["O", "4g", 0.2522, 0.6126, 0]], "relaxed_in": "r²SCAN+rVV10", "starting_structure": "a calculated one from the Open Quantum Materials Database"}, "values": {"electron_mass_mₑ": 19, "electron_masses_by_direction_mₑ": {"along a": 12, "along c": 19, "along b": "over 50"}, "electron_density_of_states_mass_mₑ": 13, "effective_density_of_conduction_states_at_300_K_per_cm3": 1.2e+21, "distance_to_the_next_conduction_band_of_its_spin_eV": 0.0, "hole_mass_mₑ": 9.9, "hole_masses_by_direction_mₑ": {"along a": 7.1, "along c": 11, "along b": 15}, "hole_density_of_states_mass_mₑ": 11, "effective_density_of_valence_states_at_300_K_per_cm3": 8.7e+20, "distance_to_the_next_valence_band_of_its_spin_eV": 0.0}, "ground_state": {"method": "r²SCAN+rVV10", "program": "dft", "energy_above_hull_meV_per_atom": 0, "magnetic_order": "antiferromagnetic", "kind_of_order_is_decided_in_this_method": false}, "notes_on_the_results": {"notes": ["Electrons: 11.9 mₑ along a, 18.7 along c and 62 along b, with a harmonic mean of 19.5. Their density-of-states mass, with all bands and valleys, is 13.4 mₑ. At the edge's own wavevector, the next band of its spin lies 0.01 eV higher. Among the states within 0.1 eV of the edge, that vertical distance falls to zero.", "The gap of these bands, 0.32 eV, is well under HSE06's, 1.67, but HSE06 can overstate the gaps of such compounds, so either may be the nearer.", "The real crystal may be a metal, without these band edges.", "The magnetic cell is twice as large as the crystal's primitive cell. That folds the bands, so the next band can be the same one, brought from another wavevector.", "The remaining notes are on the crystal's structure and ground state.", "The magnetic order is undecided, since the lowest states are too close to rank with confidence.", "The gap depends on the order: in r²SCAN+rVV10 and on the same k-points, another state, with a net moment of 1.0 μB per formula unit, has a gap that is 0.12 eV narrower."], "on_the_method": {"known_error": "We have no test on magnets or on bands as narrow as its electrons' and holes', whose masses depend strongly on the functional, and whose real carriers often hop as small polarons."}}, "run_times": {"this_property": ["r²SCAN+rVV10 single point with band energies, 6 runs (24 atoms, 72 k-points, spin-polarised): from 13 s (bands at 1 k-point) to 6.3 min (bands at 320 k-points) on 16 vCPUs, summing to 11 min.", "BoltzTraP2, band interpolation and Boltzmann transport (24 atoms, 12 bands, 222 irreducible k-points): 4 s on 4 vCPUs (AMD EPYC).", "Together these used 3.0 vCPU-hours."]}}